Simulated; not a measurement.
{"formula": "Ba2CrO3Cl", "space_group": "P4/nmm", "property": "refractive index and optical absorption", "method": {"name": "r²SCAN+U by independent particles, moved to HSE06's gap, without excitons, local fields, phonons or spin–orbit coupling", "program": "dft", "known_error": "We have no test on magnets, and in our tests on 54 other crystals with direct gaps over 1.2 eV, it missed the refractive index measured below the gap by 3% on average."}, "notes": ["In a magnet one shift for all transitions is crude, and those within an ion's own shell, which colour many such crystals, are missing.", "The onsets share the error of HSE06's gap. In our tests on 44 magnetic insulators of 3d metals, HSE06 missed the measured gap, mostly an edge of absorption, by 0.7 eV on average, and was usually too wide.", "The remaining notes are on the crystal's structure and ground state.", "In our tests on oxides, the gap in r²SCAN with a U missed measured ones by 0.5 eV on average, and was about as often too wide as too narrow.", "r²SCAN+U can choose the wrong magnetic order, or give one to a crystal that really has none."], "caution": "The crystal's structure or ground state is in some doubt; see the notes after the results.", "values": {"refractive_index_at_long_wavelengths": 1.98, "electronic_permittivity": 3.92, "refractive_index_at_589_nm": 2.03, "refractive_index_at_589_nm_by_polarisation": {"across c": 2.05, "along c": 2.01}, "birefringence_at_long_wavelengths": 0.018, "birefringence_at_589_nm": 0.04, "abbe_number": 23, "onset_of_direct_absorption_at_1_per_μm_eV": 3.38, "onset_above_band_gap_eV": 0.03, "onset_of_direct_absorption_at_10_per_μm_eV": 3.91, "direct_absorption_at_589_nm_per_μm": 0, "efficiency_of_an_ideal_solar_cell_0.5_μm_thick_by_direct_absorption_percent": 1.8}, "structure": {"origin_choice": 2, "cell": {"a": 4.063, "c": 15.013}, "sites": [["Ba", "2c", 0.25, 0.25, 0.0956], ["Ba", "2c", 0.25, 0.25, 0.3445], ["Cr", "2c", 0.25, 0.25, 0.7916], ["O", "2c", 0.25, 0.25, 0.9162], ["O", "4f", 0.75, 0.25, 0.2266], ["Cl", "2c", 0.25, 0.25, 0.577]], "relaxed_in": "r²SCAN+U (U = 1 eV on Cr)", "starting_structure": "a calculated one from the Open Quantum Materials Database"}, "ground_state": {"method": "r²SCAN+U", "program": "dft", "energy_above_hull_meV_per_atom": 0, "magnetic_order": "antiferromagnetic", "kind_of_order_is_decided_in_this_method": false}, "notes_on_the_results": {"notes": ["Every transition is moved up by 1.33 eV, which makes the least direct gap 3.36 eV, as in HSE06. That is also its band gap.", "The transition across r²SCAN+U's least direct gap, at A, is forbidden or nearly so: its Kane energy 2|p|²/m is under 0.01 eV. The first transition at that point whose mean Kane energy is 1 eV or more lies 2.84 eV higher.", "Some polarisation reaches 1 per μm at 3.38 eV, and at 4.53 eV all of them do, a spread of 1.16 eV. By axis, it is first reached at 3.38 eV across c and 4.53 eV along c.", "Up to 10 eV, the mean ε₂, smoothed by 0.1 eV, has peaks of 1.6 at 4.0 eV, 0.74 at 4.6 eV, 4.1 at 7.0 eV and 3.8 at 8.7 eV.", "The remaining notes are on the crystal's structure and ground state.", "The magnetic order is undecided, since the lowest states are too close to rank with confidence."]}, "run_times": {"this_property": ["HSE06 single point with band energies (14 atoms, 36 k-points, bands at 4 k-points, spin-polarised): 59 s on 16 vCPUs (Intel Xeon).", "r²SCAN+U single point with independent-particle optics (14 atoms, 200 k-points, 139 bands, k·p interpolation between the k-points, spin-polarised): 4.9 min on 4 vCPUs (Intel Xeon).", "r²SCAN+U single point with independent-particle optics (14 atoms, 200 k-points, 1 k-point for the optics, 52 empty bands, spin-polarised): 3.9 min on 4 vCPUs (Intel Xeon).", "Together these used 51 vCPU-minutes."]}}